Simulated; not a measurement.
{"material": "CuAu(101) on CdF₂(110) (fluorite structure)", "family": "metal films on oxides and halides", "design": {"metal": "CuAu(101)", "substrate": "CdF2(110)"}, "interface": "CuAu(101) on CdF₂(110) (fluorite structure)", "metal_structure": "L1₀", "model": "A clean film on a clean face, at 0 K. It is strained to a common cell with at least six of its atoms to a layer, and never to a smaller one or a multiple of that, even where the two lattices match, so it usually meets the face at many different sites. The work of adhesion is the work to part them, or twice the metal's surface energy if that is less. The contact angle follows from it by the Young–Dupré equation.", "method": "r²SCAN+rVV10 with PAW at 450 eV, in the DFT code. The learned potential PET-MAD searched for the face's reconstruction and the film's placing, and DFT relaxed the lowest that it found, with the ceramic's lower half held and the film's outer layers rigid. There is no dipole correction. Each material's crystal and surface energy, and an insulator's band edges, were calculated once beforehand, and aren't among this design's timed runs.", "check_against_measurements": {"summary": "The work of adhesion was compared with published wetting, mostly read at second hand (Harding 1970, Ogino 1973, Li 1992, Gladkikh 2015, and others). Nearly all is of liquid drops, whose works were divided by 0.78, the median ratio of the liquids' measured tensions to the calculated surface energies. On 46 pairs, changes were 0.73 J/m² off, against 0.84 for predicting none, but changes of substrate alone were no better than predicting none, and Fe, Co and Ni on silica came out about 1 J/m² too low. So the least change is supported only for a change of metal. A single contact angle, fitted to all pairs, does better, at 0.60. Pairs that reacted in the laboratory were left out, though some are allowed here, such as Ti on MgO. The angle was not scored, and the height and the barrier are unchecked. Three pairs that were found later, on Y₂O₃ and BaTiO₃, were missed by 0.4 to 0.6 J/m², and leave those figures nearly as they are. Only 16 of the listed crystals were compared, so the rest are unchecked, as are films of Sb, Bi and compounds.", "properties": {"work of adhesion": {"bar": "missed, with an error in a change of 0.73 J/m² where at most 0.45 was allowed, and 73% of signs right where 80% were needed", "least_change_taken_as_resolved": "0.8 J/m²"}}, "failed": {"a work of adhesion's change between two substrates": "an error in a change of 0.68 J/m², against a bar of 0.45 and 0.60 for predicting no change"}}, "warnings": ["A barrier below about 1 eV may be no barrier at all, since r²SCAN's Fermi level stops near its own conduction edge, which lies up to 0.8 eV below HSE06's.", "The film is perfectly ordered, and none of its elements is let gather at a face. Its contact angle is only formal."], "work_of_adhesion_J_per_m2": 0.96, "work_to_part_J_per_m2": 0.96, "work_to_part_before_sides_relax_J_per_m2": 1.22, "work_to_part_by_PET_MAD_J_per_m2": 0.66, "given_back_as_sides_relax_J_per_m2": {"film": 0.08, "ceramic": 0.19}, "contact_angle_degrees": 109, "metal_surface_energy_J_per_m2": 1.41, "ceramic_surface_energy_mean_of_both_faces_J_per_m2": 0.84, "first_layer_above_highest_ceramic_atom_angstrom": 2.04, "first_layer_to_nearest_ceramic_atom": {"Au–F": {"least_angstrom": 2.68, "mean_angstrom": 3.0, "film_atoms": 8, "film_atoms_near_the_least": 5, "near_means_within_angstrom": 0.35}, "Au–Cd": {"least_angstrom": 2.77, "mean_angstrom": 3.18, "film_atoms": 8, "film_atoms_near_the_least": 4, "near_means_within_angstrom": 0.35}, "Cu–F": {"least_angstrom": 2.0, "mean_angstrom": 2.43, "film_atoms": 8, "film_atoms_near_the_least": 5, "near_means_within_angstrom": 0.35}, "Cu–Cd": {"least_angstrom": 2.72, "mean_angstrom": 3.08, "film_atoms": 8, "film_atoms_near_the_least": 4, "near_means_within_angstrom": 0.35}}, "in_the_top_angstrom_of_a_cell_of_the_bare_face": "2 F and 1 Cd", "area_angstrom2": 101.7, "film_principal_strains": [0.0117, -0.026], "angle_as_laid_between_film_shortest_in_plane_bond_and_face_shortest_repeat_degrees": 14.4, "k_mesh": [3, 3, 1], "electron_barrier_with_HSE06_edges_eV": 0.93, "ceramic_HSE06_gap_on_its_mesh_eV": 5.28, "barrier_range_over_the_middle_atoms_eV": 0.62, "barrier_definition": "The bulk's HSE06 conduction edge, lined up on the electrostatic potential at the slab's middle atoms, less the slab's r²SCAN+rVV10 Fermi level. The range is the span of those atoms' line-ups. That span is between single sites of a thin, relaxed slab, and isn't the mean's error. In 173 test designs the innermost atoms alone moved the mean by at most about 0.25 eV.", "bulk_HSE06_and_r2SCAN_edges_seconds_on_16_CPUs": 9, "crystals": ["CdF₂ is indexed in Fm-3m, with a = 5.364 Å, as DFT relaxed it. It started from the Crystallography Open Database's entry 9009006, which PET-MAD relaxed first.", "CuAu is indexed in P4/mmm, with a = 2.845 Å, c = 3.533 Å, as DFT relaxed it. It started from the Crystallography Open Database's entry 9004223, which PET-MAD relaxed first."], "structure_relaxed_by_PET_MAD": {"cell_angstrom": [[-7.586, 5.364, 0.0], [-3.793, -10.729, 0.0], [0.0, 0.0, 27.887]], "elements": ["F", "F", "F", "F", "F", "F", "F", "F", "F", "F", "Cd", "Cd", "Cd", "Cd", "Cd", "F", "F", "F", "F", "F", "F", "F", "F", "F", "F", "Cd", "Cd", "Cd", "Cd", "Cd", "F", "F", "F", "F", "F", "F", "F", "F", "F", "F", "Cd", "Cd", "Cd", "Cd", "Cd", "F", "F", "F", "F", "F", "F", "F", "F", "F", "F", "Cd", "Cd", "Cd", "Cd", "Cd", "F", "F", "F", "F", "F", "F", "F", "F", "F", "F", "Cd", "Cd", "Cd", "Cd", "Cd", "Cu", "Cu", "Cu", "Cu", "Cu", "Cu", "Cu", "Cu", "Au", "Au", "Au", "Au", "Au", "Au", "Au", "Au", "Cu", "Cu", "Cu", "Cu", "Cu", "Cu", "Cu", "Cu", "Au", "Au", "Au", "Au", "Au", "Au", "Au", "Au", "Cu", "Cu", "Cu", "Cu", "Cu", "Cu", "Cu", "Cu", "Au", "Au", "Au", "Au", "Au", "Au", "Au", "Au", "Cu", "Cu", "Cu", "Cu", "Cu", "Cu", "Cu", "Cu", "Au", "Au", "Au", "Au", "Au", "Au", "Au", "Au"], "positions_angstrom": [[-5.69, -1.276, 5.5], [-9.483, -6.64, 5.5], [-1.897, -1.276, 5.5], [-5.69, -6.64, 5.5], [-9.483, -1.276, 5.5], [-5.691, -4.093, 5.5], [-5.691, 1.272, 5.5], [-1.898, -4.093, 5.5], [-1.898, 1.272, 5.5], [-9.484, -4.093, 5.5], [-7.587, -5.366, 5.67], [-7.587, -0.002, 5.67], [-3.794, -5.366, 5.67], [-3.794, -0.002, 5.67], [-7.587, 5.362, 5.67], [-7.587, -4.004, 7.457], [-7.587, 1.361, 7.457], [-3.794, -4.004, 7.457], [-3.794, 1.361, 7.457], [-3.794, -9.368, 7.457], [-7.587, -1.364, 7.458], [-7.587, 4.0, 7.458], [-3.794, -1.364, 7.458], [-7.587, -6.729, 7.458], [-3.794, -6.729, 7.458], [-5.69, -2.684, 7.365], [-5.69, 2.681, 7.365], [-1.897, -2.684, 7.365], [-5.69, -8.048, 7.365], [-9.483, -2.684, 7.365], [-5.69, -1.341, 9.329], [-5.69, 4.023, 9.329], [-1.897, -1.341, 9.329], [-5.69, -6.706, 9.329], [-9.483, -1.341, 9.329], [-5.69, -4.023, 9.329], [-5.69, 1.341, 9.329], [-1.897, -4.023, 9.329], [-1.897, 1.341, 9.329], [-9.483, -4.023, 9.329], [-7.586, -5.364, 9.329], [-7.586, -0.0, 9.329], [-3.793, -5.364, 9.329], [-3.793, -0.0, 9.329], [0.0, 0.0, 9.329], [-7.623, -4.042, 11.322], [-7.591, 1.354, 11.197], [-3.766, -4.031, 11.211], [-3.736, 1.376, 11.212], [-3.806, -9.338, 11.332], [-7.615, -1.362, 11.22], [-7.552, 4.05, 11.235], [-3.797, -1.349, 11.192], [-7.656, -6.708, 11.47], [-3.756, -6.722, 11.306], [-5.674, -2.686, 11.196], [-5.717, 2.66, 11.184], [-1.89, -2.679, 11.192], [-5.701, -8.016, 11.238], [-9.467, -2.687, 11.204], [-5.695, -1.325, 13.074], [-10.381, -7.088, 13.741], [-2.036, -1.319, 13.127], [-5.536, -6.637, 13.35], [-9.256, -1.597, 13.366], [-5.542, -3.988, 13.152], [-5.664, 1.319, 13.014], [-1.807, -4.137, 13.087], [-2.071, 1.439, 13.352], [-9.525, -4.454, 13.426], [-7.413, -5.294, 13.188], [-7.526, -0.011, 13.031], [-3.688, -5.329, 13.065], [-3.858, -0.002, 13.023], [-0.218, 0.002, 13.065], [-7.798, 0.644, 15.747], [-14.919, -6.12, 15.753], [-8.767, -1.988, 15.447], [-12.091, 1.987, 15.658], [-9.658, -4.7, 15.552], [-13.027, -0.738, 15.553], [-10.639, -7.496, 15.62], [-13.935, -3.453, 15.476], [-10.451, -0.023, 15.76], [-13.746, 3.99, 15.679], [-11.348, -2.729, 15.73], [-14.675, 1.329, 15.727], [-12.283, -5.425, 15.825], [-15.576, -1.403, 15.664], [-13.279, -8.103, 15.697], [-16.514, -4.099, 15.666], [-9.886, 1.308, 17.958], [-17.015, -5.41, 17.922], [-10.868, -1.405, 17.971], [-14.16, 2.654, 17.943], [-11.773, -4.05, 17.979], [-15.126, -0.061, 17.944], [-12.766, -6.791, 17.968], [-16.068, -2.742, 17.914], [-8.256, -0.74, 17.91], [-11.562, 3.286, 17.956], [-9.164, -3.392, 17.853], [-12.521, 0.598, 17.908], [-10.105, -6.071, 17.875], [-13.46, -2.075, 17.861], [-11.05, -8.743, 17.922], [-14.369, -4.728, 17.927], [-7.467, 0.518, 20.171], [-14.579, -6.187, 20.171], [-8.415, -2.164, 20.171], [-11.734, 1.859, 20.171], [-9.364, -4.846, 20.171], [-12.683, -0.823, 20.171], [-10.312, -7.528, 20.171], [-13.631, -3.505, 20.171], [-10.075, -0.152, 20.171], [-13.394, 3.871, 20.171], [-11.023, -2.835, 20.171], [-14.342, 1.189, 20.171], [-11.972, -5.517, 20.171], [-15.291, -1.494, 20.171], [-12.92, -8.199, 20.171], [-16.239, -4.176, 20.171], [-9.146, 1.046, 22.387], [-16.258, -5.66, 22.387], [-10.094, -1.636, 22.387], [-13.413, 2.387, 22.387], [-11.043, -4.319, 22.387], [-14.362, -0.295, 22.387], [-11.991, -7.001, 22.387], [-15.31, -2.978, 22.387], [-7.487, -0.966, 22.387], [-10.806, 3.057, 22.387], [-8.435, -3.648, 22.387], [-11.754, 0.375, 22.387], [-9.383, -6.33, 22.387], [-12.702, -2.307, 22.387], [-10.332, -9.013, 22.387], [-13.65, -4.989, 22.387]]}, "structure_relaxed_by_DFT": {"cell_angstrom": [[-7.586, 5.364, 0.0], [-3.793, -10.729, 0.0], [0.0, 0.0, 27.887]], "elements": ["F", "F", "F", "F", "F", "F", "F", "F", "F", "F", "Cd", "Cd", "Cd", "Cd", "Cd", "F", "F", "F", "F", "F", "F", "F", "F", "F", "F", "Cd", "Cd", "Cd", "Cd", "Cd", "F", "F", "F", "F", "F", "F", "F", "F", "F", "F", "Cd", "Cd", "Cd", "Cd", "Cd", "F", "F", "F", "F", "F", "F", "F", "F", "F", "F", "Cd", "Cd", "Cd", "Cd", "Cd", "F", "F", "F", "F", "F", "F", "F", "F", "F", "F", "Cd", "Cd", "Cd", "Cd", "Cd", "Cu", "Cu", "Cu", "Cu", "Cu", "Cu", "Cu", "Cu", "Au", "Au", "Au", "Au", "Au", "Au", "Au", "Au", "Cu", "Cu", "Cu", "Cu", "Cu", "Cu", "Cu", "Cu", "Au", "Au", "Au", "Au", "Au", "Au", "Au", "Au", "Cu", "Cu", "Cu", "Cu", "Cu", "Cu", "Cu", "Cu", "Au", "Au", "Au", "Au", "Au", "Au", "Au", "Au", "Cu", "Cu", "Cu", "Cu", "Cu", "Cu", "Cu", "Cu", "Au", "Au", "Au", "Au", "Au", "Au", "Au", "Au"], "positions_angstrom": [[-5.69, -1.276, 5.5], [-9.483, -6.64, 5.5], [-1.897, -1.276, 5.5], [-5.69, -6.64, 5.5], [-9.483, -1.276, 5.5], [-5.691, -4.093, 5.5], [-5.691, 1.272, 5.5], [-1.898, -4.093, 5.5], [-1.898, 1.272, 5.5], [-9.484, -4.093, 5.5], [-7.587, -5.366, 5.67], [-7.587, -0.002, 5.67], [-3.794, -5.366, 5.67], [-3.794, -0.002, 5.67], [-7.587, 5.362, 5.67], [-7.587, -4.004, 7.457], [-7.587, 1.361, 7.457], [-3.794, -4.004, 7.457], [-3.794, 1.361, 7.457], [-3.794, -9.368, 7.457], [-7.587, -1.364, 7.458], [-7.587, 4.0, 7.458], [-3.794, -1.364, 7.458], [-7.587, -6.729, 7.458], [-3.794, -6.729, 7.458], [-5.69, -2.684, 7.365], [-5.69, 2.681, 7.365], [-1.897, -2.684, 7.365], [-5.69, -8.048, 7.365], [-9.483, -2.684, 7.365], [-5.69, -1.341, 9.329], [-5.69, 4.023, 9.329], [-1.897, -1.341, 9.329], [-5.69, -6.706, 9.329], [-9.483, -1.341, 9.329], [-5.69, -4.023, 9.329], [-5.69, 1.341, 9.329], [-1.897, -4.023, 9.329], [-1.897, 1.341, 9.329], [-9.483, -4.023, 9.329], [-7.586, -5.364, 9.329], [-7.586, 0.0, 9.329], [-3.793, -5.364, 9.329], [-3.793, 0.0, 9.329], [0.0, 0.0, 9.329], [-7.534, -4.038, 11.296], [-7.572, 1.357, 11.163], [-3.778, -4.045, 11.188], [-3.766, 1.39, 11.172], [-3.849, -9.341, 11.261], [-7.616, -1.368, 11.187], [-7.575, 4.073, 11.188], [-3.796, -1.35, 11.155], [-7.678, -6.66, 11.406], [-3.729, -6.725, 11.247], [-5.655, -2.698, 11.236], [-5.73, 2.707, 11.266], [-1.883, -2.687, 11.22], [-5.721, -8.001, 11.27], [-9.461, -2.736, 11.276], [-5.684, -1.341, 13.022], [-10.224, -7.032, 13.522], [-2.006, -1.31, 13.033], [-5.556, -6.625, 13.19], [-9.287, -1.574, 13.267], [-5.433, -3.95, 13.251], [-5.665, 1.289, 12.991], [-1.788, -4.125, 13.013], [-2.098, 1.474, 13.251], [-9.531, -4.339, 13.174], [-7.421, -5.275, 13.2], [-7.52, -0.026, 13.02], [-3.636, -5.384, 13.05], [-3.848, -0.01, 13.006], [-0.209, 0.044, 13.054], [-7.89, 0.682, 15.618], [-14.984, -6.071, 15.625], [-8.845, -1.968, 15.344], [-12.194, 2.01, 15.388], [-9.746, -4.67, 15.393], [-13.094, -0.71, 15.433], [-10.711, -7.465, 15.41], [-14.013, -3.42, 15.357], [-10.526, 0.002, 15.727], [-13.836, 4.025, 15.642], [-11.425, -2.705, 15.658], [-14.778, 1.348, 15.695], [-12.345, -5.397, 15.747], [-15.654, -1.362, 15.622], [-13.356, -8.069, 15.623], [-16.595, -4.059, 15.638], [-9.975, 1.35, 17.883], [-17.121, -5.376, 17.867], [-10.978, -1.374, 17.897], [-14.271, 2.68, 17.875], [-11.88, -4.015, 17.9], [-15.236, -0.028, 17.891], [-12.884, -6.759, 17.885], [-16.155, -2.694, 17.849], [-8.352, -0.703, 17.769], [-11.674, 3.301, 17.766], [-9.262, -3.361, 17.716], [-12.608, 0.645, 17.739], [-10.206, -6.041, 17.711], [-13.55, -2.038, 17.72], [-11.129, -8.697, 17.761], [-14.455, -4.699, 17.785], [-7.399, 0.493, 20.027], [-14.512, -6.213, 20.027], [-8.348, -2.19, 20.027], [-11.667, 1.834, 20.027], [-9.296, -4.872, 20.027], [-12.615, -0.848, 20.027], [-10.244, -7.554, 20.027], [-13.563, -3.531, 20.027], [-10.007, -0.178, 20.028], [-13.326, 3.845, 20.028], [-10.956, -2.86, 20.028], [-14.275, 1.163, 20.028], [-11.904, -5.542, 20.028], [-15.223, -1.519, 20.028], [-12.852, -8.224, 20.028], [-16.171, -4.201, 20.028], [-9.078, 1.02, 22.243], [-16.191, -5.685, 22.243], [-10.027, -1.662, 22.243], [-13.346, 2.362, 22.243], [-10.975, -4.344, 22.243], [-14.294, -0.321, 22.243], [-11.923, -7.026, 22.243], [-15.242, -3.003, 22.243], [-7.419, -0.991, 22.244], [-10.738, 3.032, 22.244], [-8.367, -3.674, 22.244], [-11.686, 0.35, 22.244], [-9.316, -6.356, 22.244], [-12.634, -2.332, 22.244], [-10.264, -9.038, 22.244], [-13.583, -5.015, 22.244]]}, "notes_on_the_results": {"warnings": ["The ceramic's top, from which the height is taken, is at its highest F, and 0.37 Å above the bare face's. Of the atoms in its outer 1 Å, 2 of 10 F have risen by 0.11 to 0.37 Å, 1 of 5 Cd has risen by 0.21 Å and 4 of 10 F have sunk by 0.12 to 0.16 Å. The rest have kept their heights within 0.1 Å."]}, "run_times": ["search of a film's placings with PET-MAD (139 atoms): 87 s on 16 vCPUs (Intel Xeon).", "r²SCAN+rVV10 relaxation of a slab, 5 runs (64 to 139 atoms): 64 to 1,157 s each on 16 vCPUs (AMD EPYC).", "r²SCAN+rVV10 levels of a slab (139 atoms): 189 s on 16 vCPUs (AMD EPYC)."]}